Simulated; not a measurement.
{"formula": "Ba4O3", "space_group": "P-43m", "property": "point defect", "of": {"defect": "interstitial H"}, "method": {"name": "HSE06 supercell at one k-point, with the atoms held where r²SCAN+rVV10 left them after a search in PBEsol, and corrected for its size", "program": "VASP 6.6.1, with our DFT code for the band gap and the permittivities, our DFT code for the step to the valence-band top, and pydefect 0.10.1 for the correction", "known_error": "This sort of defect wasn't checked systematically, but donors' levels deeper than 0.1 eV were 0.3 eV from measured ones on average, and anion vacancies' 0.5 eV. Any check of this hybrid's levels against measurement, here or in the notes, used r²SCAN's step from the supercell's highest filled level to the valence-band top. None was repeated with the hybrid's own step, which is used here. That step is calculated in our DFT code, and is taken to be the same in VASP."}, "notes": ["Only the nearest neighbours are listed, so longer bonds may be left out."], "caution": "Some of these results are doubtful; see the notes after them.", "values": {"host_band_gap_eV": 0.45, "stable_charges": [1, -1], "further_charges_may_be_stable": true, "transition_levels": [{"charges": "+1/-1", "above_valence_band_eV": 0.33, "below_conduction_band_eV": 0.12}]}, "structure": {"cell": {"a": 6.029}, "sites": [["Ba", "4e", 0.2673, 0.2673, 0.2673], ["O", "3c", 0, 0.5, 0.5]], "relaxed_in": "r²SCAN+rVV10", "starting_structure": "a calculated one from the Alexandria database"}, "ground_state": {"method": "r²SCAN+rVV10", "program": "our DFT code", "energy_above_hull_meV_per_atom": 123, "magnetic_order": "none"}, "notes_on_the_results": {"notes": ["Charges from +1 to −1 were calculated, in a supercell of 56 atoms whose images lie 12.1 Å apart. There, at one mean-value k-point, away from Γ, VASP relaxed twelve defect structures with PBEsol, and then, with r²SCAN+rVV10, the best at each charge that the defect held. A relaxation stops, often at its first step in the second functional, once it is predicted to gain under 4 meV more in the first or 8 meV in the second, and that gain is counted. One that runs out of steps may have up to 50 meV left. The size correction (after Kumagai and Oba) uses a static permittivity of 18.0, from our DFT code's perturbation theory with r²SCAN. That functional gives this crystal a direct gap of only 0.55 eV, so the permittivity is a rough one, from a coarse k-mesh that avoids the points of high symmetry.", "VASP then ran HSE06 on three of the defect's structures and on the perfect cell, with the atoms held. Those are the states that were stable in r²SCAN or might become so, and the hybrid hasn't tested any other charge. The valence-band top is the perfect cell's highest level, moved by HSE06's own step from its k-point to the true top, and the gap of 0.5 eV is HSE06's by our DFT code. The step from the perfect cell's highest filled level to the valence-band top is 0.28 eV, by two HSE06 runs in our DFT code on r²SCAN+rVV10's structures: the perfect supercell at its one k-point, and the crystal's own cell on a k-mesh. Having only one k-point shifts that level, usually downwards through the exact exchange, and counting the step from it cancels that error.", "As the Fermi level rises through the gap, the defect's charge goes from +1 to −1. (+1/−1) lies 0.33 eV above the valence-band top and 0.12 eV below the conduction-band bottom. It takes more than one electron at once, but there the charge 0 lies 0.05 eV higher, so near that a negative U isn't shown.", "Counting from the valence-band top, the study from r²SCAN+rVV10's energies, in the same gap, has (+1/0) at 0.31 eV; (0/−1) at 0.33 eV. That study's figures are by VASP.", "At a charge of +1, it has 4 Ba at 2.66 to 2.71 Å. At a charge of −1, it has 4 Ba at 2.60 Å and 4 O at 3.13 Å.", "The remaining notes are on the crystal's structure and ground state.", "Another structure of this formula, one from Alexandria in space group R-3m, lies 79 meV per atom below the crystal.", "In r²SCAN+rVV10, a gap as narrow as this crystal's is often half the real one, or less."]}, "run_times": {"this_property": ["Our DFT code, r²SCAN single point, 2 runs (7 atoms): 7 s (54 k-points) and 9 s (256 k-points) on 4 vCPUs (AMD EPYC).", "Our DFT code, r²SCAN single point with band energies, 3 runs (7 atoms, 5×5×5 k-mesh): from 8 s (bands at 10 k-points) to 16 s (bands at 28 k-points) on 4 vCPUs (AMD EPYC), summing to 38 s.", "Our DFT code, HSE06 single point with band energies (7 atoms, 5×5×5 k-mesh, bands at 3 k-points): 62 s on 16 vCPUs (Intel Xeon).", "Our DFT code, r²SCAN single point with band energies (7 atoms, 5×5×5 k-mesh, bands at 4 k-points): 5 s on 4 vCPUs (Intel Xeon).", "Our DFT code, r²SCAN DFPT permittivity and Born charges with their ground state (7 atoms, 54 k-points): 60 s on 4 vCPUs (Intel Xeon).", "Our DFT code, r²SCAN DFPT Γ-point phonons with their ground state (7 atoms, 54 k-points): 5.2 min on 4 vCPUs (Intel Xeon).", "pydefect, finite-size charge corrections, 14 runs: 2 to 3 s each on 4 vCPUs, summing to 37 s.", "Our DFT code, HSE06 single point of the perfect supercell for the step to the valence-band top (56 atoms, 1 k-point): 43 s on 16 vCPUs (Intel Xeon).", "Our DFT code, HSE06 single point with band edges for the step to the valence-band top (7 atoms, 64 k-points): 52 s on 16 vCPUs (Intel Xeon).", "Its runs, timed or not, include those on the perfect crystal, and the semilocal search for the defect's structures."]}}